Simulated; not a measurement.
{"formula": "Gd2Mo4O15", "space_group": "P-1", "property": "band gap and magnetic moments under pressure", "method": {"name": "r²SCAN, from cells of slightly less and more volume with the shape and atoms relaxed, at 0 K", "program": "dft", "known_error": "In our tests of r²SCAN on nine mostly stiff crystals without moments, the gap's dE/d ln V was on average 1.0 eV from the measured one and its dE/dP 7 meV per GPa, though a soft crystal's error per GPa can be many times that, and those tests say nothing of a magnet's slopes."}, "notes": ["The remaining notes are on the crystal's structure and ground state.", "The gap in r²SCAN is typically 20 to 30% too narrow, by our tests.", "r²SCAN can choose the wrong magnetic order, or give one to a crystal that really has none."], "caution": "Some of these results are doubtful; see the notes after them.", "structure": {"cell": {"a": 9.344, "b": 10.924, "c": 11.472, "alpha": 104.42, "beta": 109.26, "gamma": 108.98}, "sites": [["Gd", "2i", 0.2142, 0.5561, 0.5894], ["Gd", "2i", 0.2355, 0.7239, 0.1754], ["Gd", "2i", 0.3358, 0.1598, 0.7981], ["Mo", "2i", 0.0664, 0.3687, 0.2023], ["Mo", "2i", 0.0859, 0.8115, 0.4473], ["Mo", "2i", 0.0885, 0.032, 0.1818], ["Mo", "2i", 0.2666, 0.4823, 0.9188], ["Mo", "2i", 0.4153, 0.2771, 0.5187], ["Mo", "2i", 0.4765, 0.0654, 0.1337], ["O", "1a", 0, 0, 0], ["O", "2i", 0.0301, 0.4349, 0.3419], ["O", "2i", 0.0339, 0.6594, 0.4881], ["O", "2i", 0.0529, 0.4204, 0.8865], ["O", "2i", 0.0954, 0.0049, 0.8013], ["O", "2i", 0.1034, 0.1993, 0.666], ["O", "2i", 0.1085, 0.8783, 0.1671], ["O", "2i", 0.1199, 0.7132, 0.9491], ["O", "2i", 0.1485, 0.2452, 0.2251], ["O", "2i", 0.1892, 0.9655, 0.5939], ["O", "2i", 0.2197, 0.51, 0.1984], ["O", "2i", 0.2271, 0.8078, 0.3774], ["O", "2i", 0.2453, 0.1178, 0.3807], ["O", "2i", 0.2896, 0.5169, 0.7825], ["O", "2i", 0.3259, 0.1103, 0.1653], ["O", "2i", 0.3344, 0.3545, 0.9448], ["O", "2i", 0.3324, 0.786, 0.7524], ["O", "2i", 0.3409, 0.4035, 0.5474], ["O", "2i", 0.3836, 0.6447, 0.0655], ["O", "2i", 0.4156, 0.0596, 0.9602], ["O", "2i", 0.4159, 0.6649, 0.5213], ["O", "2i", 0.4535, 0.9268, 0.198], ["O", "2i", 0.4739, 0.2353, 0.6619]], "relaxed_in": "r²SCAN", "starting_structure": "a measured one from the Crystallography Open Database"}, "values": {"gap_slope_with_pressure_meV_per_GPa": -6.1, "gap_slope_with_log_volume_eV": 0.38, "least_direct_gap_slope_with_log_volume_eV": 0.25, "log_moment_slope_with_log_volume": 0.01, "hydrostatic_bulk_modulus_GPa": 61.9}, "ground_state": {"method": "r²SCAN", "program": "dft", "energy_above_hull_meV_per_atom": 0, "band_gap_eV": 2.8, "magnetic_order": "antiferromagnetic", "kind_of_order_is_decided_in_this_method": false}, "notes_on_the_results": {"notes": ["With 2% less and more volume (steps of 0.02 in ln V), and the shape and atoms relaxed, in the same magnetic order, the pressure changes by +1.24 and −1.24 GPa, which is a bulk modulus of 61.9 GPa. Each 1% of volume changes a by 0.45%, b by 0.29% and c by 0.29%, and the angles too.", "The r²SCAN gap changes by −10 meV when squeezed and by +5 meV when stretched, so dE/d ln V is 0.38 eV and dE/dP is −6.1 meV per GPa. The two sides differ, so that slope is rough.", "The least direct gap changes by −7 meV when squeezed and by +3 meV when stretched, so its dE/d ln V is 0.25 eV and its dE/dP is −4.1 meV per GPa. The two sides differ, so that slope is rough.", "The integral of the spin density's size, which is 0.67 μB per atom, changes by −0.02% when squeezed and by +0.02% when stretched, so d ln m/d ln V is 0.01.", "A slope of under 1 eV in the volume is within the method's error, so even its sign is unsure.", "The remaining notes are on the crystal's structure and ground state.", "The magnetic order is undecided, since the lowest states are too close to rank with confidence."]}, "run_times": {"this_property": ["r²SCAN relaxation in a fixed cell, 11 runs (63 atoms, 48 k-points, spin-polarised): from 6.5 min (5 steps) to 16 min (7 steps) on 16 vCPUs (AMD EPYC), summing to 2.1 h.", "r²SCAN single point with band energies, 3 runs (63 atoms, 48 k-points, spin-polarised): from 5.2 min (bands at 65 k-points) to 5.6 min (bands at 71 k-points) on 16 vCPUs (AMD EPYC), summing to 16 min.", "Together these used 38 vCPU-hours."]}}